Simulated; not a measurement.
{"formula": "La2Au4Zn3Al", "space_group": "P-4m2", "property": "surface energy and work function", "of": {"face": "(1 0 0)", "terminations": ["LaAu2ZnAl, with LaAu2Zn2 at 2.24 Å beneath it as cut", "LaAu2Zn2, with LaAu2ZnAl at 2.25 Å beneath it as cut"]}, "method": {"name": "r²SCAN on a slab", "program": "dft", "known_error": "In our r²SCAN tests, work functions were 0.2 eV too low on average and up to 0.7 (37 faces of 16 crystals), and five elements' mean surface energies within 21% of measurement; compounds' are untested."}, "notes": ["The surface stress is rough: in our test on one face of a metal, it went from 0.8 to 1.9 N/m with the mesh and the thickness.", "The cut breaks 13.0 La–Au (3.40 to 3.42 Å), 10.8 La–Zn (3.41 to 3.42 Å), 6.5 Au–Zn (2.60 Å), 4.3 Au–Au (3.17 Å), 4.3 Zn–Al (3.17 Å), 2.2 Au–Al (2.60 Å) and 2.2 La–Al (3.42 Å) bonds per nm², for the two new faces together.", "The slab's two sides differ, so its energy and stress are their means, and any pair of numbers is in the order of the terminations.", "The slab is bare and stoichiometric. A learned potential (PET-OMat) chose its cut and starting positions, from which r²SCAN relaxed it, with its middle held. A reconstruction may have been missed, and no other thickness was tried.", "The values leave out spin–orbit coupling."], "values": {"mean_surface_energy_J_per_m2": 1.08, "work_function_eV": [4.02, 3.9], "mean_tensile_surface_stress_averaged_over_directions_N_per_m": 0.9, "outer_atoms_move_out_from_slab_middle_A": [{"La": -0.22, "Au": -0.04, "Zn": 0.12, "Al": 0.0}, {"La": -0.24, "Au": {"least": -0.21, "greatest": 0.04}, "Zn": {"least": -0.01, "greatest": 0.17}}]}, "structure": {"cell": {"a": 4.489, "c": 10.282}, "sites": [["La", "2g", 0, 0.5, 0.2489], ["Au", "1a", 0, 0, 0], ["Au", "1b", 0.5, 0.5, 0], ["Au", "2g", 0, 0.5, 0.6269], ["Zn", "1c", 0.5, 0.5, 0.5], ["Zn", "2g", 0, 0.5, 0.8724], ["Al", "1d", 0, 0, 0.5]], "relaxed_in": "r²SCAN", "starting_structure": "a calculated one from the Alexandria database", "slab": {"atoms": 30, "thickness_A": 13.5, "surface_cell": {"a": 4.49, "b": 10.28, "gamma": 90.0}}}, "ground_state": {"method": "r²SCAN", "program": "dft", "energy_above_hull_meV_per_atom": 14, "magnetic_order": "none"}, "run_times": {"this_property": ["The learned potential PET-OMat, first guess at the structure, which DFT may not use (10 atoms): 8 s on 4 vCPUs (AMD EPYC).", "The learned potential PET-OMat, screening and relaxations of candidate slabs, 3 runs (at most 112 atoms): from 44 s (1 face) to 6.5 min (13 faces) on 16 vCPUs (AMD EPYC), summing to 8.1 min.", "r²SCAN relaxation in a fixed cell, 4 runs (cell with vacuum): from 43 s (20 atoms, 81 k-points, 4 steps) to 2.5 min (30 atoms, 36 k-points, 6 steps) on 16 vCPUs (Intel Xeon), summing to 8.0 min.", "r²SCAN single point, 8 runs: from 16 s (10 atoms, 1,183 k-points) to 2.3 min (40 atoms, 45 k-points, cell with vacuum) on 16 vCPUs (Intel Xeon), summing to 11 min.", "Together these used 7.1 vCPU-hours.", "These runs were for 4 cuts of its faces together."]}}